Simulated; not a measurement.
{"formula": "KVH2Cl8", "space_group": "P-1", "property": "relaxed structure and formation energy", "method": {"name": "r²SCAN+rVV10", "program": "dft", "known_error": "On layered crystals in our tests, it missed measured formation enthalpies by 0.08 eV per atom and volumes by 1.9% on average. Its competing phases and elements may have used any of our builds. Put on one zero, their energies agreed within 0.13 meV per atom in nine of ten, but about one magnetic run in fifty ended in another state."}, "notes": ["A learned potential took the relaxation's first steps, and DFT finished it. No distortion of lower symmetry was looked for, except any that an order of spins or orbitals brings, so the crystal may be unstable against one.", "The hull is built from a list of measured and predicted phases of these elements, in the same method. Most of those were relaxed by a learned potential and then loosely by DFT, which in a few left the potential's cell as it was.", "In our tests the cohesive energies of 22 transition metals missed by 0.4 eV per atom on average, and a compound carries its elements' errors in proportion.", "A label such as Cl1 counts that element's sites, in the structure's order.", "The formation energy is relative to bcc K, bcc V, H₂ molecules and Cl₂ molecules.", "Our list of phases has no other structure of this formula, so none was compared."], "caution": "Some of these results are doubtful; see the notes after them.", "structure": {"cell": {"a": 5.943, "b": 6.052, "c": 8.54, "alpha": 75.2, "beta": 80.02, "gamma": 77}, "sites": [["K", "1a", 0, 0, 0], ["V", "1b", 0, 0, 0.5], ["H", "2i", 0.4585, 0.7115, 0.2748], ["Cl", "2i", 0.142, 0.2184, 0.2603], ["Cl", "2i", 0.0841, 0.2418, 0.634], ["Cl", "2i", 0.3561, 0.7749, 0.5252], ["Cl", "2i", 0.5114, 0.6969, 0.1222]], "relaxed_in": "r²SCAN+rVV10", "before_relaxation": {"source": "a calculated one from the Alexandria database", "space_group": "P-1", "cell": {"a": 6.559, "b": 6.685, "c": 8.721, "alpha": 72.99, "beta": 81.5, "gamma": 75.31}, "sites": [["K", "1a", 0, 0, 0], ["V", "1b", 0, 0, 0.5], ["H", "2i", 0.4141, 0.7303, 0.2658], ["Cl", "2i", 0.0868, 0.2201, 0.2577], ["Cl", "2i", 0.1091, 0.2037, 0.6254], ["Cl", "2i", 0.3337, 0.7872, 0.4989], ["Cl", "2i", 0.4604, 0.7054, 0.1191]]}}, "values": {"formation_energy_eV_per_atom": -1.217, "energy_above_hull_meV_per_atom": 36, "cohesive_energy_eV_per_atom": 2.97, "band_gap_eV": 1.08, "gap_is_direct": false, "least_direct_gap_eV": 1.12, "density_g_per_cm3": 2.17, "volume_Å3_per_atom": 23.93, "magnetic_order": "none", "dimensions_of_bonding": 2, "is_polar": false, "nearest_neighbours_Å": {"H–Cl": 1.31, "V–Cl": 2.25, "K–Cl": 3.1}, "neighbours": {"K": "8 Cl at 3.10 to 3.64 Å", "V": "6 Cl (2 at 2.25, 2 at 2.26 and 2 at 2.27 Å) [VCl₆ octahedron]", "H": "1 Cl at 1.31 Å, facing 1 Cl at 2.23 Å (Cl–H···Cl 174°)", "Cl1 and Cl2": "1 V at 2.25 to 2.27 Å and 1 K at 3.10 to 3.17 Å", "Cl3": "1 H at 2.23 Å (bonded to another atom) and 1 V at 2.26 Å", "Cl4": "1 H at 1.31 Å and 2 K at 3.36 and 3.64 Å (K–Cl–K 116°)"}, "lowest_mixture_of_other_formulas": [{"formula": "K2VCl6", "space_group": "I4/mmm", "share_of_atoms": 0.375, "formation_energy_eV_per_atom": -1.906, "structure_is_from": "the Materials Project"}, {"formula": "HCl", "space_group": "Cmc2_1", "share_of_atoms": 0.333, "formation_energy_eV_per_atom": -0.632, "structure_is_from": "the Materials Project"}, {"formula": "VCl5", "space_group": "P-1", "share_of_atoms": 0.25, "formation_energy_eV_per_atom": -1.276, "structure_is_from": "the Materials Project"}, {"formula": "Cl2", "space_group": "Cmce", "share_of_atoms": 0.042, "formation_energy_eV_per_atom": -0.207, "structure_is_from": "the Materials Project"}], "energy_above_that_mixture_meV_per_atom": 36}, "notes_on_the_results": {"notes": ["The strongest bonds, judged by their lengths, form layers, and the shortest contact between those is H–Cl at 3.07 Å. Between atoms other than H it is Cl–Cl at 3.43 Å.", "No moments survive from a start with parallel spins.", "The band gap is indirect, from a point near k = (0.12, −0.41, 0.03) to the zone-boundary point k = (0, 0, 0.5). The least direct gap lies at a point near k = (0.05, −0.45, 0.01). Here k is in the reciprocal axes of the conventional cell.", "At its size, the gap in r²SCAN+rVV10 is typically 20 to 40% too narrow, by our tests, and can be under half the real one."]}, "run_times": {"relaxation_and_ground_state": ["The learned potential PET-OMat, first guess at the structure, which DFT may not use (12 atoms): 8 s on 4 vCPUs (AMD EPYC).", "r²SCAN+rVV10 single point (12 atoms, 32 k-points, spin-polarised): 10 s on 16 vCPUs (Intel Xeon).", "r²SCAN+rVV10 relaxation, 3 runs (12 atoms): from 6 s (36 k-points, 4 steps) to 7 s (32 k-points, 9 steps) on 16 vCPUs (AMD EPYC), summing to 19 s.", "r²SCAN+rVV10 single point with band energies, 3 runs (12 atoms, 36 k-points): from 4 s (bands at 66 k-points) to 11 s (bands at 30 k-points) on 16 vCPUs, summing to 25 s.", "Together these used 15 vCPU-minutes."]}}